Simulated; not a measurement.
{"formula": "Mg12In6Ga", "space_group": "R-3", "property": "Bader charges", "method": {"name": "r²SCAN, with Bader's analysis of the density", "program": "our DFT code", "known_error": "In our tests on over 100 crystals, our DFT code's and VASP's mean charges of an element differed by 0.01 e in the median, and by about 0.3 e at most, in perchlorates, where our DFT code's match a calculation with all the electrons."}, "notes": ["A Bader charge is not an oxidation state: in a salt it's usually smaller, and in an alloy it also counts how the atoms share the space.", "Our own script averages the atoms' charges, and gives any maximum of the density on a bond between two like atoms of a non-metal or metalloid to those atoms.", "Electrons between the atoms, as in an electride, count as an atom's unless the density has a maximum there."], "values": {"mean_charges_e": {"Mg": 1.23, "In": -2.12, "Ga": -2.03}, "mean_basin_volumes_Å3": {"Mg": 10.8, "In": 44.9, "Ga": 36.7}}, "structure": {"cell": {"a": 10.776, "c": 12.994}, "sites": [["Mg", "18f", 0.0369, 0.1824, 0.8196], ["Mg", "18f", 0.0608, 0.8483, 0.4115], ["In", "18f", 0.0188, 0.4288, 0.7062], ["Ga", "3a", 0, 0, 0]], "relaxed_in": "r²SCAN", "starting_structure": "a calculated one from the Alexandria database"}, "ground_state": {"method": "r²SCAN", "program": "our DFT code", "energy_above_hull_meV_per_atom": 94, "magnetic_order": "none"}, "run_times": {"this_property": ["Our DFT code, r²SCAN single point with Bader charges (19 atoms, 250 k-points): 25 s on 16 vCPUs (Intel Xeon)."]}}